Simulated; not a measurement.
{"formula": "La2WO6", "space_group": "Pmn2_1", "property": "point defect", "of": {"defect": "F on O's site", "site": ["O", "2a", 0, 0.0077, 0.5414]}, "method": {"name": "r²SCAN supercell at one k-point, searched from several starting structures in PBEsol, corrected for its size, and set against HSE06's band edges", "program": "VASP 6.6.1, with our DFT code for the band edges and the permittivity, and pydefect 0.10.1 for the correction", "known_error": "Twenty donors' levels were 0.15 eV from measured ones on average, but the seven deeper than 0.1 eV were 0.4 off and the worst 1.4; formation energies were 0.5 eV off for Schottky and Frenkel pairs, nearly all in halides, and a like calculation of neutral oxygen vacancies was 0.8 eV off."}, "notes": ["Only the nearest neighbours are listed, so longer bonds may be left out. In such a compound of W, HSE06's gap may be too wide as well as too narrow, and the levels' depths err with it. The edges' error also passes into the formation energies of charged states, and of those with a shallow or localised carrier.", "The remaining notes are on the crystal's structure and ground state.", "A real form can lie above another if it is made at high pressure or temperature. DFT can also misrank two forms, as r²SCAN puts rutile above anatase, and hcp Co above bcc.", "In a wide-gap oxide of Ti, V, Nb, Ta, Mo or W, the gap in r²SCAN is typically 0 to 15% below the measured edge of absorption, by our tests."], "caution": "Some of these results are doubtful; see the notes after them.", "values": {"host_band_gap_eV": 4.34, "stable_charges": [1, 0], "further_charges_may_be_stable": true, "transition_levels": [{"charges": "+1/0", "above_valence_band_eV": 3.52, "below_conduction_band_eV": 0.82, "kind": "electron localised at the defect"}], "formation_energy_with_fermi_level_at_valence_band_top_eV": {"+1": -3.42, "0": 0.1}, "formation_energy_with_fermi_level_in_mid_gap_eV": -1.25, "growth_for_these_energies": {"favours_the_defect": "most", "chemical_potentials_from_elements_at_0_K_eV": {"F": -4.49, "O": -3.35}, "in_equilibrium_with": ["elemental W", "solid La₂W₂O₉ (structure by analogy)", "solid LaOF from the Materials Project"]}, "unpaired_electrons": {"+1": 0, "0": 1}, "capture_of_a_carrier": {"charge_before": 0, "captures": "hole", "zero_phonon_line_eV": 3.52, "relaxation_energy_eV": 1.04, "mean_phonon_energy_meV": 73, "huang_rhys_factor": 14.2, "classical_barrier_to_nonradiative_capture_eV": 1.49, "emission_peak_if_radiative_eV": 2.48, "emission_width_at_300_K_eV": 0.69}}, "structure": {"cell": {"a": 16.578, "b": 8.89, "c": 5.529}, "sites": [["La", "2a", 0, 0.0371, 0], ["La", "2a", 0, 0.7106, 0.4158], ["La", "4b", 0.1598, 0.0059, 0.5065], ["La", "4b", 0.1811, 0.3411, 0.0371], ["W", "2a", 0, 0.2492, 0.5205], ["W", "4b", 0.1682, 0.7299, 0.989], ["O", "2a", 0, 0.0077, 0.5414], ["O", "2a", 0, 0.4482, 0.5373], ["O", "4b", 0.0794, 0.2117, 0.2743], ["O", "4b", 0.0837, 0.2139, 0.7565], ["O", "4b", 0.0957, 0.874, 0.17], ["O", "4b", 0.0996, 0.7709, 0.7283], ["O", "4b", 0.1108, 0.5828, 0.1494], ["O", "4b", 0.2296, 0.572, 0.8593], ["O", "4b", 0.2416, 0.798, 0.231], ["O", "4b", 0.2449, 0.8608, 0.7701]], "relaxed_in": "r²SCAN", "starting_structure": "a measured one from the Crystallography Open Database"}, "ground_state": {"method": "r²SCAN", "program": "our DFT code", "energy_above_hull_meV_per_atom": 7, "magnetic_order": "none"}, "notes_on_the_results": {"notes": ["Charges from +1 to −1 were calculated, in a supercell of 108 atoms whose images lie 10.5 Å apart. There, at one mean-value k-point, away from Γ, VASP relaxed ten defect structures with PBEsol, and then, with r²SCAN, the best at each charge that the defect held. A relaxation stops, often at its first step in the second functional, once it is predicted to gain under 4 meV more in the first or 8 meV in the second, and that gain is counted. One that runs out of steps may have up to 50 meV left. The size correction (after Kumagai and Oba) uses a static permittivity of 18 to 25 by axis. Of three sites it is on the one that is lowest at a charge of +1, by 0.55 and 0.83 eV in PBEsol. Its other charges were started only there, and on another site its levels may differ. Of the ten sites that O has, only three were calculated.", "Aligned by the mean electrostatic potential, HSE06's valence-band top lies 0.70 eV below r²SCAN's, and its conduction-band bottom 0.43 eV above r²SCAN's, whose gap is 3.21 eV with the supercell's settings. These values leave out spin–orbit coupling, which narrows the ground state's gap by 0.04 eV. Unless it is said below, a deep level stays put while those edges move, so its depth changes by that edge's shift.", "At the level (+1/0) the electron is localised on a single W (one with 1 F and 5 O neighbours). Its energy is taken from the orbital that it fills, in the distorted cell with that orbital empty, since r²SCAN would spread it out, and moves with the conduction-band bottom from r²SCAN to HSE06. It isn't known whether the defect can turn negative, since no starting structure put a second electron into the first one's distortion.", "At a charge of +1, it has 1 W at 2.36 Å, 8 O at 2.59 to 2.75 Å and 5 La at 2.68 to 3.12 Å, where O had 1 W at 2.15 Å, 5 La at 2.55 to 3.00 Å and 8 O at 2.59 to 2.87 Å. At a charge of 0 the defect has the localised electron. 72% of its orbital is on one W, with 12% in all on two O nearby. The W's 5 bonds to O, of 1.75 to 1.92 Å, lengthen by between 0.00 and 0.08 Å, and its bond to F, of 2.36 Å, lengthens by 0.05 Å.", "At a charge of 0 the defect can capture a hole from the valence-band top, which frees 3.52 eV. The atoms then move, by 2.8 amu^½ Å in mass-weighted distance, and give 1.04 eV to phonons, so the emission peaks at 2.48 eV. Of that relaxation, 0.28 eV is the correction for the cell's size, mostly for the ions' polarisation beyond it. The motion and its forces are only those within the cell. By the forces that set off that motion, the phonons' mean energy is 73 meV, and so the Huang–Rhys factor is 14. That makes the band 0.65 eV wide at half its height in the cold, and 0.69 eV at 300 K. The two states' parabolas cross 1.5 eV up, which is the classical barrier to capture without light. Any error in HSE06's gap passes into these energies. Stiff modes rule the phonons' mean energy, so the Huang–Rhys factor is a lower bound. The hole is taken from its band's edge, though by this method it first traps itself in this crystal, by 0.93 eV, which would lower the zero-phonon line by as much. In our tests in GaN, this method's emission peaks were 0.15 to 0.9 eV too low.", "At a charge of −1 the extra electrons spread widely from each of the search's usual starting structures that settled in PBEsol, whose conduction band lies too low. So four distorted starting structures were relaxed again at a k-point where that band lies 0.17 eV higher. None gave a settled structure with those electrons localised in the gap. A DX centre isn't ruled out.", "By this method an electron also traps itself in the perfect crystal, by 0.62 eV, so no more than the rest of its depth binds it to the defect.", "F₂ and O₂ are taken as no richer than at 1000 K and 1 bar, and all else is at 0 K. With the Fermi level less than 3.42 eV above the valence-band top its energy is below zero, so it would form until it had pushed the Fermi level back.", "The remaining notes are on the crystal's structure and ground state.", "The crystal lies 7 meV per atom above another structure of this formula, one from the Materials Project in space group P2_12_12_1."]}, "run_times": {"this_property": ["Our DFT code, r²SCAN single point (54 atoms, 12 k-points): 43 s on 4 vCPUs (AMD EPYC).", "Our DFT code, HSE06 single point with band energies (54 atoms, 8 k-points, bands at 2 k-points): 6.3 min on 32 vCPUs (AMD EPYC).", "Our DFT code, r²SCAN single point with band energies (54 atoms, 30 k-points, bands at 4 k-points): 30 s on 16 vCPUs (AMD EPYC).", "Our DFT code, r²SCAN DFPT Γ-point phonons, permittivity and Born charges with their ground state (54 atoms, 12 k-points, further k-points of its own for the field's response): 8.0 min on 16 vCPUs (AMD EPYC).", "pydefect, finite-size charge corrections, 12 runs: 2 to 4 s each on 4 vCPUs, summing to 29 s.", "Its runs, timed or not, include those on the perfect crystal, and any on an element, but not those behind its hull of competing phases."]}}